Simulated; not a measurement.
{"formula": "CsLiTiS3", "space_group": "Cmcm", "property": "refractive index and optical absorption", "method": {"name": "r²SCAN by independent particles, moved to HSE06's gap, without excitons, local fields, phonons or spin–orbit coupling", "program": "dft", "known_error": "In our tests on 54 crystals with direct gaps over 1.2 eV, it missed the refractive index measured below the gap by 3% on average, while Abbe numbers were about a quarter too high, and absorption near the edge was often only half the measured."}, "notes": ["The onsets share the error of HSE06's gap. In our tests on 150 semiconductors to which it gave 1 to 4 eV, HSE06 missed the measured gap by 0.3 eV on average, and was up to about 1 eV too narrow in ionic ones.", "Coordinates of k are in the reciprocal axes of the conventional cell.", "The remaining notes are on the crystal's structure and ground state.", "The gap in r²SCAN is typically 20 to 30% too narrow, by our tests."], "structure": {"cell": {"a": 6.943, "b": 12.391, "c": 6.725}, "sites": [["Cs", "4c", 0, 0.2374, 0.25], ["Li", "4c", 0, 0.9315, 0.25], ["Ti", "4c", 0, 0.5537, 0.25], ["S", "4c", 0, 0.73, 0.25], ["S", "8e", 0.2666, 0, 0]], "relaxed_in": "r²SCAN", "starting_structure": "a calculated one, made by putting other elements into a structure from the Materials Project or the Crystallography Open Database and relaxing it with the learned potential PET-OMat"}, "values": {"refractive_index_at_long_wavelengths": 2.36, "electronic_permittivity": 5.56, "refractive_index_at_589_nm": 2.64, "refractive_index_at_589_nm_by_polarisation": {"along a": 2.49, "along b": 2.51, "along c": 2.89}, "birefringence_at_long_wavelengths": 0.206, "birefringence_at_589_nm": 0.402, "abbe_number": null, "onset_of_direct_absorption_at_1_per_μm_eV": 2.44, "onset_above_band_gap_eV": 0.33, "onset_of_direct_absorption_at_10_per_μm_eV": 2.6, "direct_absorption_at_589_nm_per_μm": 0, "efficiency_of_an_ideal_solar_cell_0.5_μm_thick_by_direct_absorption_percent": 12.9}, "ground_state": {"method": "r²SCAN", "program": "dft", "energy_above_hull_meV_per_atom": 17, "magnetic_order": "none"}, "notes_on_the_results": {"notes": ["Every transition is moved up by 0.73 eV, which makes the least direct gap 2.20 eV, as in HSE06. The band gap in HSE06 is 2.11 eV, and without phonons nothing is absorbed between the two.", "The transition across r²SCAN's least direct gap, at the zone-boundary point k = (0, 1, 0), is weak: its Kane energy 2|p|²/m is 0.05 eV, as a mean over polarisations (0.00 along a, 0.00 along b and 0.14 along c). The first transition at that point whose mean Kane energy is 1 eV or more lies 0.39 eV higher.", "Some polarisation reaches 1 per μm at 2.36 eV, and at 3.12 eV all of them do, a spread of 0.76 eV. By axis, it is first reached at 2.42 eV along a, 3.12 eV along b and 2.36 eV along c.", "Up to 9 eV, the mean ε₂, smoothed by 0.1 eV, has peaks of 3.6 at 2.7 eV, 7.4 at 3.6 eV and 5.9 at 5.3 eV.", "The mean index rises by 0.5683 from 656 to 486 nm, for an Abbe number of 2.9, which doesn't count, since the crystal absorbs at or near those wavelengths.", "Sunlight (AM1.5G) offers 12.3 mA/cm² above the band gap of 2.11 eV, of which a film 500 nm thick on a mirror, with no reflection at its front, absorbs 7.8 by direct transitions. With only the radiative loss of a perfect absorber with that gap, a film's efficiency would be 12.9%."]}, "run_times": {"this_property": ["HSE06 single point with band energies (12 atoms, 64 k-points, bands at 1 k-point): 24 s on 16 vCPUs (Intel Xeon).", "r²SCAN single point with independent-particle optics (12 atoms, 72 k-points, 36-point k-mesh for the optics, 106 bands, k·p interpolation between the k-points): 40 s on 4 vCPUs (Intel Xeon).", "r²SCAN single point with independent-particle optics (12 atoms, 72 k-points, 1 k-point for the optics, 29 empty bands): 14 s on 4 vCPUs (Intel Xeon).", "Together these used 10 vCPU-minutes."]}}